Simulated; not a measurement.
{"formula": "CoCl2", "space_group": "R-3m", "property": "the electronic and static permittivities, Born charges and optical vibrations at Γ", "method": {"name": "the dielectric response, starting from the crystal as relaxed in B3LYP", "program": "our DFT code", "run_in": "B3LYP", "as_run": ["Our DFT code calculated the response to a field and the vibrations at Γ by perturbation theory in B3LYP, for the relaxed crystal, in its magnetic order. The force constants come from a coarser k-mesh than usual, on which soft polar vibrations come out too soft."], "by_quantity": ["birefringence: B3LYP, of the electrons alone, at long wavelengths; in size", "refractive index: B3LYP, of the electrons alone, at long wavelengths"], "in_general": "Perturbation theory gives the electronic permittivity and, except in most magnets, the Born charges. Where it can't take the ground state's functional, another stands in. Harmonic vibrations give the ions' part. Against measurements, r²SCAN's electronic permittivity was typically 5% off (HSE06's 2%), at worst 31% high or 66% low, and the top frequency 3%. Across 120 crystals, r²SCAN's static permittivity was typically 4% off below 20, and 21% above. Our DFT code gives the electrons' response and force constants. A repeat uses VASP. Our own scripts take slopes where runs give only forces or Berry phases, impose symmetry and sum rules, find the modes, and apply Gonze and Lee's formulas."}, "notes": ["Our DFT code calculated the response to a field and the vibrations at Γ by perturbation theory in B3LYP, for the relaxed crystal, in its magnetic order. The force constants come from a coarser k-mesh than usual, on which soft polar vibrations come out too soft."], "caution": "Some of these results are doubtful; see the notes after them.", "values": {"electronic_permittivity": 2.53, "static_permittivity": 4.3, "refractive_index": 1.592, "birefringence": 0.329, "lowest_optical_vibration_at_Γ_in_cm⁻¹": 148, "highest_vibration_at_Γ_without_the_longitudinal_shift_in_cm⁻¹": 247, "highest_vibration_at_Γ_with_the_longitudinal_shift_in_cm⁻¹": 267}, "structure": {"cell": {"a": 3.645, "c": 24.679}, "sites": [["Co", "3a", 0, 0, 0], ["Cl", "6c", 0, 0, 0.2797]], "relaxed_in": "B3LYP", "starting_structure": "a measured one from the Crystallography Open Database"}, "notes_on_the_results": {"notes": ["Electronic permittivity ε∞, with the ions held: 2.87 in the plane of a and b and 1.86 along c, with a mean of 2.53. Well below the gap and above the vibrations, the mean gives a refractive index of 1.592, and the birefringence is 0.329, with the lower index for a field along c.", "Born charges in e, as means over directions: Co +1.92 (principal values +0.87, +2.44 and +2.44), Cl −0.96 (principal values −1.22, −1.22 and −0.43).", "Static permittivity, with the ions free and the cell held: 5.43 in the plane of a and b and 2.06 along c, with a mean of 4.31. Of the 1.77 that the ions add to the mean, 1.71 comes from the vibration at 194 cm⁻¹ (kinetic energy 55% Co and 45% Cl). The polar vibrations' mean frequency, weighted by what each adds and taken over inverse squares, is 196 cm⁻¹.", "Optical vibrations at Γ, without the longitudinal shift, in cm⁻¹: 148 (×2), 194* (×2), 235, 247*. Those marked * are infrared-active. The lowest one's kinetic energy is 100% Cl, and the highest one's 55% Co and 45% Cl. With the field that a long polar wave brings, the highest frequency in any direction is 267 cm⁻¹."], "on_the_method": {"caveats": ["Its layers, chains or molecules are all but unbound in this functional, so its volume probably depends on where the relaxation stopped."]}}, "run_times": {"this_calculation": ["Our DFT code, B3LYP DFPT Γ-point phonons with their ground state (6 atoms, 49 k-points, spin-polarised): 17 min on 32 vCPUs (AMD EPYC).", "Our DFT code, B3LYP single point (6 atoms, 25 k-points, spin-polarised): 24 s on 16 vCPUs (Intel Xeon).", "Our DFT code, B3LYP DFPT permittivity and Born charges with their ground state (6 atoms, 25 k-points, spin-polarised): 2.8 min on 16 vCPUs (Intel Xeon).", "Together these used 10 vCPU-hours."]}}